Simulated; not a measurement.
{"formula": "Au2BiTe", "space_group": "R-3m", "property": "electric field gradients and quadrupole couplings", "method": {"name": "r²SCAN+rVV10", "program": "dft", "known_error": "These runs use's own PAW data, which differ from the ground state's."}, "notes": ["Spin–orbit coupling is left out, which can move the gradients at and beside Au, Bi and Te. In our tests it moved some heavy elements' by next to nothing, and Bi's in Bi₂Se₃ by over half."], "caution": "Some of these results are doubtful; see the notes after them.", "structure": {"cell": {"a": 4.142, "c": 19.674}, "sites": [["Au", "6c", 0, 0, 0.2477], ["Bi", "3a", 0, 0, 0], ["Te", "3b", 0, 0, 0.5]], "relaxed_in": "r²SCAN+rVV10", "starting_structure": "a calculated one from the Alexandria database"}, "values": {"sites": {"Au": {"Vzz_1e21_V_per_m2": 1.83, "asymmetry": 0.0, "isotope": "197Au", "quadrupole_coupling_size_MHz": 24.3, "highest_NQR_line_MHz": 12.1}, "Bi": {"Vzz_1e21_V_per_m2": -1.45, "asymmetry": 0.0, "Vzz_axis": "along c", "isotope": "209Bi", "quadrupole_coupling_size_MHz": 14.8, "highest_NQR_line_MHz": 2.46}, "Te": {"Vzz_1e21_V_per_m2": 12.5, "asymmetry": 0.0}}}, "ground_state": {"method": "r²SCAN+rVV10", "program": "dft", "energy_above_hull_meV_per_atom": 114, "magnetic_order": "none"}, "notes_on_the_results": {"notes": ["The gradients are for atoms at rest. Vzz is the tensor's principal value of largest size. A coupling is the size of eQVzz/h, for the isotope's tabulated quadrupole moment Q (Stone, IAEA, INDC(NDS)-0833, 2021, and for Bi arXiv:2503.19488).", "At Bi, a coarser mesh of k-points changes the gradient by 5%.", "By Löwdin's projections in the DFT code, Bi's p orbital along the axis of Vzz holds 1.06 electrons, and the two across it 1.07 each on average. These counts move charge from anions to cations, so they compare only between sites with like neighbours, and to about 0.03 electron. In our tests an imbalance of under 0.2 electron followed the gradient poorly.", "The gradient at Au is less sure than the known error says. Those of linear gold(I) were 11 to 38% too small, and those of square-planar gold(III) up to 1.9 mm/s off, most of all where the measured one is near zero.", "At Au and Te, a coarser mesh of k-points may change the gradient by up to a quarter, or by 0.04 × 10²¹ V/m² where it is small."]}, "run_times": {"this_property": ["r²SCAN+rVV10 single point with electric field gradients (4 atoms, 10,976 k-points): 4.6 min on 4 vCPUs (Intel Xeon).", "r²SCAN+rVV10 single point with electric field gradients on a coarser k-mesh as a check (4 atoms, 4,000 k-points): 2.4 min on 4 vCPUs (Intel Xeon).", "r²SCAN+rVV10 single point (4 atoms, 2,048 k-points): 23 s on 4 vCPUs (Intel Xeon).", "Together these used 30 vCPU-minutes."]}}